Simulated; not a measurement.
{"formula": "Ba4GeSiS8", "space_group": "Pmc2_1", "property": "surface energy and band edges", "of": {"face": "(1 0 0)", "terminations": ["S, with Ba2GeS2 at 1.81 Å beneath it as cut", "S, with Ba2SiS2 at 1.72 Å beneath it as cut"]}, "method": {"name": "r²SCAN+rVV10 on a slab, with HSE06 for the band edges that are marked so", "program": "dft", "known_error": "In our tests on ten faces, ionisation energies were on average 0.4 eV off in HSE06 and 0.8 in r²SCAN, and up to 1.1 and 1.7 too low (MgO), and seven faces' affinities 0.3 and 0.4 eV off on average, and up to 0.9 and 1.2; the surface energy is untested."}, "notes": ["The band edges are the crystal's own, and leave out the face's states in the gap, which either side may hold.", "The cut isn't flat, but goes round some atoms.", "The cut breaks 18.4 Ba–S (3.20 to 3.53 Å) bonds per nm², for the two new faces together.", "The slab's two sides differ, so its energy and stress are their means, and any pair of numbers is in the order of the terminations.", "The slab is bare and stoichiometric. A learned potential (PET-OMat) chose its cut and starting positions, from which r²SCAN+rVV10 relaxed it, with its middle held. A reconstruction may have been missed.", "The remaining notes are on the crystal's structure and ground state.", "The gap in r²SCAN+rVV10 is typically 20 to 30% too narrow, by our tests."], "caution": "Some of these results are doubtful; see the notes after them.", "values": {"mean_surface_energy_J_per_m2": 0.51, "ionisation_energy_eV": [5.95, 5.93], "electron_affinity_eV": [3.02, 3.0], "ionisation_energy_hse06_eV": [6.31, 6.28], "electron_affinity_hse06_eV": [2.74, 2.71], "filled_surface_states_above_valence_top_eV": 0.25, "mean_tensile_surface_stress_averaged_over_directions_N_per_m": 0.0, "outer_atoms_move_out_from_slab_middle_A": [{"S": -0.07}, {"S": -0.11}]}, "structure": {"cell": {"a": 6.797, "b": 12.151, "c": 8.944}, "sites": [["Ba", "2a", 0, 0.0796, 0], ["Ba", "2a", 0, 0.3285, 0.3545], ["Ba", "2b", 0.5, 0.1569, 0.6138], ["Ba", "2b", 0.5, 0.4207, 0.9607], ["Ge", "2a", 0, 0.3256, 0.7518], ["Si", "2b", 0.5, 0.1742, 0.2118], ["S", "2a", 0, 0.1539, 0.6685], ["S", "2a", 0, 0.3478, 0.9954], ["S", "2b", 0.5, 0.1542, 0.9765], ["S", "2b", 0.5, 0.3389, 0.2894], ["S", "4c", 0.2469, 0.1003, 0.3036], ["S", "4c", 0.2659, 0.3944, 0.6524]], "relaxed_in": "r²SCAN+rVV10", "starting_structure": "a calculated one from the Materials Project", "slab": {"atoms": 84, "thickness_A": 20.4, "surface_cell": {"a": 8.94, "b": 12.15, "gamma": 90.0}}}, "ground_state": {"method": "r²SCAN+rVV10", "program": "dft", "energy_above_hull_meV_per_atom": 10, "magnetic_order": "none"}, "notes_on_the_results": {"notes": ["The surface stress isn't converged with thickness: a thinner slab gives 0.2 N/m."]}, "run_times": {"this_property": ["The learned potential PET-OMat, first guess at the structure, which DFT may not use (28 atoms): 8 s on 4 vCPUs (Intel Xeon).", "The learned potential PET-OMat, screening and relaxations of candidate slabs, 3 runs (at most 128 atoms): from 98 s (1 face) to 7.8 min (12 faces) on 16 vCPUs, summing to 12 min.", "r²SCAN+rVV10 relaxation in a fixed cell, 10 runs (cell with vacuum): from 17 s (28 atoms, 6 k-points, 4 steps) to 2.0 min (84 atoms, 4 k-points, 7 steps) on 16 vCPUs (AMD EPYC), summing to 9.3 min.", "r²SCAN+rVV10 single point, 6 runs (28 atoms): from 14 s (4 k-points, cell with vacuum) to 35 s (24 k-points) on 4 vCPUs (AMD EPYC), summing to 2.5 min.", "r²SCAN+rVV10 single point, 13 runs: from 16 s (56 atoms, 2 k-points, cell with vacuum) to 46 s (84 atoms, 6 k-points, cell with vacuum) on 16 vCPUs (AMD EPYC), summing to 6.7 min.", "r²SCAN+rVV10 single point with band energies, 5 runs (cell with vacuum): from 71 s (56 atoms, 9 k-points, bands at 16 k-points) to 2.7 min (84 atoms, 6 k-points, bands at 14 k-points) on 16 vCPUs (AMD EPYC), summing to 9.6 min.", "r²SCAN+rVV10 single point with band energies, 2 runs (28 atoms, bands at 1 k-point): 20 s (12 k-points) and 27 s (18 k-points) on 4 vCPUs (AMD EPYC).", "HSE06 single point with band energies (28 atoms, 18 k-points, bands at 2 k-points): 39 s on 32 vCPUs (AMD EPYC).", "HSE06 single point, 5 runs (cell with vacuum): from 20 s (28 atoms, 4 k-points) to 1.8 min (56 atoms, 2 k-points) on 16 vCPUs (AMD EPYC), summing to 4.7 min.", "Together these used 12 vCPU-hours.", "These runs were for 5 cuts of its faces together."]}}